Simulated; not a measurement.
{"formula": "GaN", "crystal": "GaN", "space_group": "P6_3mc", "property": "how much a point defect lowers the lattice thermal conductivity", "of": {"defect": "Ag on Ga's site", "site": "2b (0.3333, 0.6667, 0)", "charge": -2, "unpaired_electrons": 0, "guest's_distance_from_that_site_in_r²SCAN_Å": 0.09, "masses_amu": {"Ag": 107.9, "Ga": 69.7}, "1e20_per_cm3_as_percent_of_the_atoms": 0.11}, "series": ["Defects on Ga's site in GaN, at a charge of −2, as scatterers of heat", "Ag on Ga's site in GaN, at each charge, as a scatterer of heat", "Ag on Ga's site in different crystals, at a charge of −2, as a scatterer of heat"], "method": {"programs": "VASP 6.6.1 for the forces, phono3py 4.13 for three-phonon scattering and the Boltzmann equation, FourPhonon 1.3 for four-phonon scattering, and our own scripts for the sum over the three lowest branches, isotope scattering (by Tamura's formula), relaxations, force constants and T-matrix", "steps": ["The defect's spin and starting structure were taken from a separate search of ours in VASP, among several structures. By that search's energies in r²SCAN, set against HSE06's band edges, this is its stable charge for Fermi levels from 2.16 to 3.21 eV above the valence-band top, in a gap of 3.21 eV.", "It was relaxed in r²SCAN in supercells of 72 and 192 sites, and from r²SCAN's structure in HSE06 and in PBEsol in 72, each at that method's own lattice constants, in a uniform background charge. Since one k-point can distort a defect in the small supercell, r²SCAN relaxed it there with 3 symmetric ones, and the force that one alone then leaves was taken out of the other two methods' relaxations. Its distances and stretching constants are given for the large supercell in r²SCAN, and for the small one in the other two.", "In each of those, force constants were calculated for the guest and its first neighbours, and for any far-moved or spin-bearing atoms and their neighbours, by moves of ±0.02 Å, with symmetry used for equivalent atoms. In r²SCAN's small supercell that was done for the nearest 18 atoms, out to about the second neighbours, and every method takes the outer ones' part from there. HSE06 and PBEsol take the change from the small supercell to the large one from r²SCAN. Further out, to about 9 Å, the change in the force constants comes from the defect's strain and the pure crystal's third-order constants.", "Each phonon's rate of scattering is the T-matrix's, which holds to all orders for one defect in an endless crystal (after Mingo and others, 2010). It's averaged over the defect's orientations, multiplied by the concentration, and added to the phonon's other rates. A rate that is given for a frequency is a weighted mean over the phonons within about 12% of it, each scaled to it as the fourth power (or within about 20% and as the square, for the pure crystal's). So near a sharp resonance it can be far from the rate at that very frequency. Mass and bonds interfere, so their separate parts don't add up to the whole. A resonance here is a frequency at which one scattering channel's phase shift rises through an odd multiple of π/2, where that channel scatters as strongly as it can. It may be sharp or very broad, and is counted only if the shift goes on by at least 0.1π before it falls back. The shifts are found with the crystal's spectrum smoothed over about 0.2% of its highest frequency, so a resonance that needs a sharper feature of that spectrum, such as a flat band's edge, isn't counted. In 200 tests on coarser grids of frequencies and wavevectors, 96% gave the same result within 3%. In the others the lowest resonance moved by up to 60%, or was found on only one grid.", "The pure crystal was relaxed in each method, at 0 K and with no thermal expansion. HSE06's was relaxed in r²SCAN with the hybrid's change in the forces and stress added, as found in a supercell of 72 atoms.", "Its harmonic force constants come from moving each atom by ±0.02 Å, in r²SCAN in a supercell of 192 atoms. HSE06's and PBEsol's are those, plus the method's own difference from r²SCAN in 72 atoms. Each supercell has one k-point, away from Γ, and a cutoff of 420 eV. The dipoles' long-range part has VASP's Born charges in PBEsol, and the electronic permittivity in r²SCAN from our DFT code. It's multiplied by 1.05 in HSE06 and 0.91 in PBEsol, as fitted to their distant force constants.", "Its third- and fourth-order constants were fitted to the forces in small, randomly shaken supercells, in r²SCAN and in PBEsol. HSE06 has no fit of its own. It takes r²SCAN's, with the third order multiplied by 0.99, the ratio of the two methods' cubic forces in one shaken supercell.", "The conductivity is the lattice's alone, with three-phonon, four-phonon and natural isotope scattering, and is a mean over directions unless one is named. Relaxation times were summed over a mesh of 10,935 wavevectors, except in the three lowest branches, which our own script summed over 6,000 distinct ones that crowd towards Γ. There the three- and four-phonon rates are interpolated, with the three-phonon ones near Γ calculated on meshes two and four times as fine. For longer waves than were calculated, both are taken to fall as the square of the frequency. What the full solution of the Boltzmann equation adds to the relaxation times' result was taken from a mesh of 2,025 wavevectors, and the tunnelling between branches was added."], "known_error": "This method missed our pass mark against measurements at 300 K. For 11 impurities that give few free carriers, r²SCAN's added thermal resistivity is typically off by a factor of 1.6, either way, where the mark was 1.5. The worst three are off by 2.5 to 3, and the conductivity itself typically by 22%. Of 21 pairs of their samples that differ clearly, 15 are in the right order. A twelfth impurity gave no result. It's much worse for dopants that give free carriers. For five in Si, 3C-SiC and GaN, the measured added resistivity is typically four times r²SCAN's, and can be far more, probably because the carriers' own scattering is left out. So these values aren't those of a crystal with that many free carriers. The change in the force constants is cut off beyond the nearest atoms, in every method alike. Against r²SCAN's own forces for a frozen sound wave, on ten dopants, that put the bonds' part of the scattering off by about 10% in the middle of the acoustic band, and by a typical factor of 1.5 (2.7 at worst) at the lowest frequencies tested, either way. Against published calculations of 12 defects, r²SCAN's added resistivity is within 40% for nine. For three shallow dopants it's about two to four times smaller than theirs, which we haven't explained."}, "results": {"r²SCAN": {"mean_conductivity_at_300_K_without_free_carriers_W_per_m_K": {"pure": 236, "1e17 per cm³": 235, "1e18 per cm³": 225, "1e19 per cm³": 182, "1e20 per cm³": 88.9, "1e21 per cm³": 30.9}, "defects_per_cm3_that_lower_it_by": {"a tenth": 2.8e+18, "half": 4.9e+19}, "with_1e20_defects_per_cm3": {"fall_at_300_K_percent": 62, "added_thermal_resistivity_at_300_K_m_K_per_kW": 7.0, "conductivity_at_300_K_with_part_of_the_scattering_W_per_m_K": {"the change of mass alone": 178, "the change of the bonds alone": 98.9}, "other_conductivities_W_per_m_K": {"across c, at 300 K": {"pure": 234, "with_defects": 88.0}, "along c, at 300 K": {"pure": 241, "with_defects": 90.8}, "at 200 K": {"pure": 388, "with_defects": 121}, "at 400 K": {"pure": 169, "with_defects": 72.5}, "at 600 K": {"pure": 106, "with_defects": 54.5}, "with boundaries that limit free paths to 20 nm, at 300 K": {"pure": 21.3, "with_defects": 15.4}, "with boundaries that limit free paths to 100 nm, at 300 K": {"pure": 61.5, "with_defects": 31.9}, "with boundaries that limit free paths to 1000 nm, at 300 K": {"pure": 147, "with_defects": 53.2}}, "below_which_half_of_the_heat_is_carried_by_relaxation_times_at_300_K": {"frequency_THz": {"pure": 3.5}, "free_path_nm": {"pure": 350}}, "mean_scattering_rates_of_phonons_at_300_K_per_ns": {"1 THz": {"by_the_defects": 0.19, "by_their_mass_alone": 0.014, "by_their_bonds_alone": 0.14, "in_the_pure_crystal": 1.3}, "1.5 THz": {"by_the_defects": 2.0, "by_their_mass_alone": 0.079, "by_their_bonds_alone": 0.86, "in_the_pure_crystal": 2.2}, "2 THz": {"by_the_defects": 160, "by_their_mass_alone": 0.29, "by_their_bonds_alone": 5.8, "in_the_pure_crystal": 3.9}, "3 THz": {"by_the_defects": 39, "by_their_mass_alone": 2.5, "by_their_bonds_alone": 99, "in_the_pure_crystal": 12}, "4 THz": {"by_the_defects": 64, "by_their_mass_alone": 21, "by_their_bonds_alone": 66, "in_the_pure_crystal": 30}, "6 THz": {"by_the_defects": 78, "by_their_mass_alone": 17, "by_their_bonds_alone": 77, "in_the_pure_crystal": 27}}}, "lowest_resonance": {"frequency_THz": 2.1}, "the_guest's_neighbours": [{"to": "1 N", "distance_Å": 2.22, "stretching_constant_eV_per_Å2": 4.6}, {"to": "3 N", "distance_Å": 2.26, "stretching_constant_eV_per_Å2": 4.3}], "Ga's_neighbours_in_the_pure_crystal": [{"to": "4 N", "distance_Å": 1.95, "stretching_constant_eV_per_Å2": 8.2}], "principal_stiffnesses_against_moving_that_atom_alone_eV_per_Å2": {"Ag": [5.6, 5.6, 7.6], "Ga in the pure crystal": [18.7, 19.2, 19.2]}}, "HSE06": {"mean_conductivity_at_300_K_without_free_carriers_W_per_m_K": {"pure": 234, "1e17 per cm³": 233, "1e18 per cm³": 224, "1e19 per cm³": 183, "1e20 per cm³": 93.4, "1e21 per cm³": 33.8}, "defects_per_cm3_that_lower_it_by": {"a tenth": 3e+18, "half": 5.5e+19}, "with_1e20_defects_per_cm3": {"fall_at_300_K_percent": 60, "added_thermal_resistivity_at_300_K_m_K_per_kW": 6.4, "conductivity_at_300_K_with_part_of_the_scattering_W_per_m_K": {"the change of mass alone": 179, "the change of the bonds alone": 105}, "other_conductivities_W_per_m_K": {"across c, at 300 K": {"pure": 235, "with_defects": 93.3}, "along c, at 300 K": {"pure": 234, "with_defects": 93.6}, "at 200 K": {"pure": 390, "with_defects": 130}, "at 400 K": {"pure": 167, "with_defects": 75.2}, "at 600 K": {"pure": 104, "with_defects": 55.6}, "with boundaries that limit free paths to 20 nm, at 300 K": {"pure": 21.5, "with_defects": 15.6}, "with boundaries that limit free paths to 100 nm, at 300 K": {"pure": 60.9, "with_defects": 32.0}, "with boundaries that limit free paths to 1000 nm, at 300 K": {"pure": 144, "with_defects": 53.4}}, "below_which_half_of_the_heat_is_carried_by_relaxation_times_at_300_K": {"frequency_THz": {"pure": 3.4}, "free_path_nm": {"pure": 370}}, "mean_scattering_rates_of_phonons_at_300_K_per_ns": {"1 THz": {"by_the_defects": 0.15, "by_their_mass_alone": 0.014, "by_their_bonds_alone": 0.12, "in_the_pure_crystal": 1.2}, "1.5 THz": {"by_the_defects": 1.3, "by_their_mass_alone": 0.075, "by_their_bonds_alone": 0.67, "in_the_pure_crystal": 2.1}, "2 THz": {"by_the_defects": 31, "by_their_mass_alone": 0.27, "by_their_bonds_alone": 3.3, "in_the_pure_crystal": 3.9}, "3 THz": {"by_the_defects": 59, "by_their_mass_alone": 2.3, "by_their_bonds_alone": 150, "in_the_pure_crystal": 12}, "4 THz": {"by_the_defects": 55, "by_their_mass_alone": 20, "by_their_bonds_alone": 61, "in_the_pure_crystal": 30}, "6 THz": {"by_the_defects": 77, "by_their_mass_alone": 18, "by_their_bonds_alone": 75, "in_the_pure_crystal": 29}}}, "lowest_resonance": {"frequency_THz": 2.3}, "the_guest's_neighbours": [{"to": "1 N", "distance_Å": 2.21, "stretching_constant_eV_per_Å2": 4.9}, {"to": "3 N", "distance_Å": 2.24, "stretching_constant_eV_per_Å2": 4.8}], "Ga's_neighbours_in_the_pure_crystal": [{"to": "3 N", "distance_Å": 1.94, "stretching_constant_eV_per_Å2": 8.1}, {"to": "1 N", "distance_Å": 1.95, "stretching_constant_eV_per_Å2": 7.6}], "principal_stiffnesses_against_moving_that_atom_alone_eV_per_Å2": {"Ag": [6.1, 6.1, 7.6], "Ga in the pure crystal": [18.4, 19.4, 19.4]}}, "PBEsol": {"mean_conductivity_at_300_K_without_free_carriers_W_per_m_K": {"pure": 221, "1e17 per cm³": 220, "1e18 per cm³": 211, "1e19 per cm³": 172, "1e20 per cm³": 86.2, "1e21 per cm³": 30.6}, "defects_per_cm3_that_lower_it_by": {"a tenth": 3e+18, "half": 5.3e+19}, "with_1e20_defects_per_cm3": {"fall_at_300_K_percent": 61, "added_thermal_resistivity_at_300_K_m_K_per_kW": 7.1, "conductivity_at_300_K_with_part_of_the_scattering_W_per_m_K": {"the change of mass alone": 169, "the change of the bonds alone": 95.9}, "other_conductivities_W_per_m_K": {"across c, at 300 K": {"pure": 220, "with_defects": 85.4}, "along c, at 300 K": {"pure": 223, "with_defects": 87.9}, "at 200 K": {"pure": 367, "with_defects": 119}, "at 400 K": {"pure": 157, "with_defects": 69.9}, "at 600 K": {"pure": 97.0, "with_defects": 51.8}, "with boundaries that limit free paths to 20 nm, at 300 K": {"pure": 20.6, "with_defects": 15.0}, "with boundaries that limit free paths to 100 nm, at 300 K": {"pure": 58.6, "with_defects": 30.9}, "with boundaries that limit free paths to 1000 nm, at 300 K": {"pure": 138, "with_defects": 51.4}}, "below_which_half_of_the_heat_is_carried_by_relaxation_times_at_300_K": {"frequency_THz": {"pure": 3.4}, "free_path_nm": {"pure": 350}}, "mean_scattering_rates_of_phonons_at_300_K_per_ns": {"1 THz": {"by_the_defects": 0.2, "by_their_mass_alone": 0.015, "by_their_bonds_alone": 0.15, "in_the_pure_crystal": 1.3}, "1.5 THz": {"by_the_defects": 2.3, "by_their_mass_alone": 0.086, "by_their_bonds_alone": 0.92, "in_the_pure_crystal": 2.4}, "2 THz": {"by_the_defects": 190, "by_their_mass_alone": 0.32, "by_their_bonds_alone": 7.2, "in_the_pure_crystal": 4.1}, "3 THz": {"by_the_defects": 36, "by_their_mass_alone": 2.9, "by_their_bonds_alone": 88, "in_the_pure_crystal": 13}, "4 THz": {"by_the_defects": 75, "by_their_mass_alone": 24, "by_their_bonds_alone": 76, "in_the_pure_crystal": 33}, "6 THz": {"by_the_defects": 77, "by_their_mass_alone": 15, "by_their_bonds_alone": 76, "in_the_pure_crystal": 29}}}, "lowest_resonance": {"frequency_THz": 2.0}, "the_guest's_neighbours": [{"to": "1 N", "distance_Å": 2.19, "stretching_constant_eV_per_Å2": 5.0}, {"to": "3 N", "distance_Å": 2.22, "stretching_constant_eV_per_Å2": 4.7}], "Ga's_neighbours_in_the_pure_crystal": [{"to": "4 N", "distance_Å": 1.95, "stretching_constant_eV_per_Å2": 7.9}], "principal_stiffnesses_against_moving_that_atom_alone_eV_per_Å2": {"Ag": [5.5, 5.5, 7.6], "Ga in the pure crystal": [17.7, 18.4, 18.4]}}}, "agreement": "At 300 K, 1e20 of these defects per cm³ lower the mean conductivity by 62% in r²SCAN, 60% in HSE06 and 61% in PBEsol. So the methods agree closely on the added resistivity, whose largest value is 1.10 times the smallest. Beside that of the Ga that it replaces, the guest's mean stiffness is 67% lower in r²SCAN, 65% lower in HSE06 and 66% lower in PBEsol. In every method the change of the bonds alone scatters more than that of mass. The lowest resonance is at 2.1 THz in r²SCAN, 2.3 THz in HSE06 and 2.0 THz in PBEsol.", "structure": {"host": {"cell_in_Å": {"r²SCAN": {"a": 3.189, "c": 5.193}, "HSE06": {"a": 3.184, "c": 5.18}, "PBEsol": {"a": 3.181, "c": 5.182}}, "sites_in_r²SCAN": [["Ga", "2b", 0.3333, 0.6667, 0.0], ["N", "2b", 0.3333, 0.6667, 0.3768]], "starting_structure": "a calculated one from the Materials Project"}, "the_guest's_place_in_r²SCAN_as_fractions_of_the_cell": [0.334, 0.667, 0.018], "nearby_atoms_in_r²SCAN_in_Å_from_the_guest_with_x_along_a_and_y_in_the_plane_of_a_and_b": [["Ag", 0.0, 0.0, 0.0], ["N", 0.0, 0.0, 2.22], ["N", 1.81, -1.05, -0.84], ["N", 0.0, 2.1, -0.84], ["N", -1.81, -1.05, -0.84], ["Ga", 1.6, -0.92, 2.52], ["Ga", 0.0, 1.84, 2.52], ["Ga", -1.6, -0.92, 2.52], ["Ga", -1.58, 2.76, -0.1], ["Ga", 1.6, -2.75, -0.1], ["Ga", 3.18, -0.01, -0.1], ["Ga", 1.58, 2.76, -0.1], ["Ga", -3.18, -0.01, -0.1], ["Ga", -1.6, -2.75, -0.1], ["Ga", 1.6, -0.93, -2.69], ["Ga", 0.0, 1.85, -2.69], ["Ga", -1.6, -0.93, -2.69], ["N", 0.0, 0.0, -3.35]]}, "notes": {"on all the methods": ["These values are for this defect alone, spread at random, with no clusters or precipitates. The higher concentrations may be far more than the crystal can dissolve.", "A charged defect comes with free carriers or with other defects that balance its charge, and their own scattering is left out, as is any heat that carriers conduct. For a shallow dopant, the free carriers can scatter more than the dopant does.", "The charge's pull on the ions is included only within the supercell. In 16 tests in r²SCAN, carrying it on to 11 Å by Coulomb's law typically raised the added resistivity by about 10% (from −4 to +21%), so it's probably a little low here, unless other charges screen that pull. The rates at the lowest frequencies typically rose by half, and at most nearly threefold, while some others fell. In 56 more tests it moved the lowest resonance by over 10% in about a tenth, and at most by a factor of two.", "Spin–orbit coupling is left out.", "In r²SCAN, the added resistivity at 1e20 per cm³ changes by 1.9% without the finest mesh of wavevectors, by relaxation times, and by 0.71% if the second neighbours' own force constants come from the strain alone.", "The pure crystal's own force constants and scattering rates were calculated once beforehand, in 599 core-hours, which the runs below leave out.", "VASP prints its BRMIX warning once in a charged cell's first, rough run, since that starts from neutral atoms' density. That one is harmless."], "on r²SCAN": ["Left free, it lost some of the symmetry of r²SCAN's structure in the small supercell, but gained under 1 meV by that. The single k-point lacks that symmetry too and is the likely cause, so it was relaxed again with the symmetry held, and that is the structure used."]}, "run_times": ["r²SCAN relaxation in VASP, 5 runs (72 to 192 atoms): 1,048 to 1,939 s each on 32 vCPUs (AMD EPYC, Intel Xeon).", "r²SCAN relaxation in VASP (72 atoms): 134 s on 16 vCPUs (AMD EPYC).", "r²SCAN force constants in VASP, 2 runs (72 atoms): 2,003 to 2,485 s each on 16 vCPUs (AMD EPYC).", "the change in the force constants, and the supercell's stability, 4 runs: 1 to 3 s each on 4 vCPUs (AMD EPYC, Intel Xeon).", "r²SCAN force constants in VASP, 4 runs (192 atoms): 3,543 to 7,554 s each on 32 vCPUs (AMD EPYC, Intel Xeon).", "the T-matrix, and the Boltzmann equation in phono3py, 3 runs: 174 to 196 s each on 16 vCPUs (Intel Xeon).", "the scattering's phase shifts, for any resonances, 3 runs: 59 to 83 s each on 16 vCPUs (AMD EPYC).", "HSE06 relaxation in VASP (72 atoms): 735 s on 32 vCPUs (AMD EPYC).", "HSE06 force constants in VASP, 4 runs (72 atoms): 1,266 to 2,918 s each on 32 vCPUs (AMD EPYC).", "PBEsol relaxation in VASP (72 atoms): 181 s on 16 vCPUs (Intel Xeon).", "PBEsol force constants in VASP (72 atoms): 908 s on 16 vCPUs (AMD EPYC)."]}